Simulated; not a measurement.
{"material": "amorphous SiO₂/largely crystalline HfO₂ with an oxide layer of 50% Dy and 50% Sn", "family": "dipole layers between amorphous silica and largely crystalline hafnia", "design": {"dopant": "Sn", "codopant": "Dy", "share": 50}, "added_cations_1e14_per_cm2": {"Dy": 3.63, "Sn": 3.63}, "method": "Learned potentials made this structure. NEP89 quenched the two films, and PET-MAD relaxed them, and then, with every mass set to 25 u, melted the middle of the stack at 5000 K, held it at 3200 K for 4.5 ps, cooled it to 1400 K in 9 ps and then to 100 K, and relaxed it. r²SCAN in our DFT code at 500 eV (PAW, Γ point, dipole correction) then relaxed it for up to 12 steps, towards 0.12 eV/Å. Atoms tagged 0 stayed where the potentials put them, and those tagged 2 moved as one body. The undoped stacks' and crystalline oxides' values were calculated beforehand in our DFT code, with the same PAW files. A threshold shift is the vacuum step of a blank, which is the same stack with a layer of HfO₂, less this stack's. The learned potential is poor for open 4f shells, so it melted Y in place of Dy, and only the DFT relaxation tells the two apart. There Dy is trivalent, with its 4f electrons held in the core, so their levels are left out of the gap.", "check_against_measurements": "This method missed its check: for six elements, differences between mean shifts were 0.32 V off, where 0.25 was allowed and predicting no change gives 0.44. That supports a large change's direction, and not its size. The other quantities are unchecked. Measured with Dy alone, in other stacks: about −0.25 V from a 1 nm cap, of which an unknown share reached the interface (Van Elshocht et al., Journal of Vacuum Science and Technology B 27, 209, 2009). No measured shift was compared for Sn.", "limits": "There is no silicon channel, gate metal or fixed charge, and the layer was put at the interface by hand. The potentials have no explicit long-range electrostatics. PET-MAD's energies favour large dipoles more than r²SCAN's do, so it probably exaggerates differences between layers. The slab's free faces can set its gap. The melt's height is fixed by an assumed volume for each oxide, which the added thickness mostly repeats.", "note": "This is one small glass. Its step scatters from glass to glass by 0.6 to 1.2 V, depending on the layer, so only the mean of many is a prediction. A state's shares are as our DFT code divides it among the atoms, and another division would give other shares.", "caution": "Some of these results are doubtful; see the notes after them.", "zero_of_the_shifts": "The blank only adds HfO₂ to HfO₂, which should shift nothing, yet its vacuum step lies 0.26 ± 0.05 V from that of the stack with no layer, for an unknown cause. So the zero of these shifts is unsure by about that much, and those from the blank were mostly more negative than the measured ones. This layer's mean shift is negative from the blank and positive from the stack with no layer, so the calculation doesn't show which way it moves a threshold.", "threshold_shift_of_all_cells_V": {"mean": -0.231, "standard_error": 0.069, "cells": 121, "mean_from_the_stack_with_no_layer": 0.03}, "r2SCAN": {"vacuum_step_hafnia_less_silica_eV": -1.832, "slab_gap_eV": 2.604, "highest_filled_state_shares": {"O": 0.95, "Si": 0.01, "Hf": 0.03, "Sn": 0.0, "Dy": 0.01}, "lowest_empty_state_shares": {"O": 0.55, "Si": 0.02, "Hf": 0.0, "Sn": 0.4, "Dy": 0.02}, "threshold_shift_V": -0.026, "largest_force_left_eV_per_angstrom": 0.04, "dopants": {"Dy": {"effective_coordination_number": 4.62, "oxygen_bond_angstrom": 2.203, "share_of_its_oxygens_on_Si": 0.26, "share_of_its_oxygens_on_Hf": 0.53}, "Sn": {"effective_coordination_number": 4.85, "oxygen_bond_angstrom": 2.023, "share_of_its_oxygens_on_Si": 0.2, "share_of_its_oxygens_on_Hf": 0.47}}, "Si_O_Si_bridges": 43, "oxygens_on_one_Si": 10, "O_O_bonds": 0}, "structure_from_the_learned_potentials": {"cell_angstrom": [10.5, 10.5, 30.0], "elements": "O O Si O Si O O O O O Si Si O O O O O O O Si O O Si O O O O O Si O O O O Si O Si O Si O O Si O O O Si O O O Si O Si Si Si Si Si O O O O O O O O O Si Si Si Si O Si O Si Hf O O O Hf Hf O O O O O O Hf Hf O O O O O O O O O O O O O O O Hf Hf O O Hf Hf O O Hf Hf O O O Hf O O Hf Hf Hf O Hf O O O O O Hf O O Hf Hf O Hf O O O O Hf Hf O O Hf Hf Sn Sn O Dy Dy O O O O O O Sn Dy O O O O O O Dy Sn O", "tags": "0001001101111000001110110011010100000101011001001011111111001111100000001122122121212221211112212222221121111222212211221121211222112111121211121111111111111111111111", "positions_angstrom": [[3.497, 2.172, 6.58], [4.709, 10.22, 8.907], [0.591, 2.062, 8.942], [7.424, 2.553, 9.748], [2.102, 1.363, 6.59], [1.678, 7.81, 5.482], [0.554, 2.023, 10.555], [2.93, 3.539, 11.396], [9.574, 1.588, 8.598], [8.557, 0.263, 10.714], [6.812, 4.021, 10.09], [9.277, 5.21, 11.711], [5.513, 4.08, 11.116], [1.025, 2.388, 5.925], [9.637, 4.157, 6.673], [4.038, 8.484, 6.134], [7.383, 0.137, 8.549], [5.687, 0.768, 6.74], [4.934, 8.038, 11.067], [4.061, 4.685, 11.553], [10.103, 6.13, 10.644], [10.448, 8.305, 9.215], [4.623, 1.004, 9.903], [7.976, 4.743, 10.893], [1.365, 6.654, 7.863], [8.922, 6.267, 8.294], [8.202, 8.034, 10.236], [2.374, 7.978, 10.139], [2.509, 8.99, 6.24], [9.813, 9.046, 12.164], [2.26, 10.498, 5.715], [3.186, 1.063, 10.667], [4.19, 7.248, 8.511], [8.236, 1.189, 9.417], [9.948, 6.637, 5.947], [6.011, 10.142, 7.881], [7.526, 5.428, 6.253], [3.874, 7.335, 10.087], [5.747, 3.474, 6.655], [5.542, 7.405, 13.606], [4.978, 2.168, 7.195], [8.848, 5.999, 13.005], [10.188, 3.882, 12.132], [4.911, 2.234, 8.838], [9.001, 5.64, 6.802], [7.114, 9.085, 12.254], [5.216, 6.1, 6.615], [1.629, 1.094, 8.139], [0.123, 2.329, 12.105], [0.963, 3.523, 8.302], [5.608, 8.533, 12.488], [9.379, 7.142, 9.58], [5.428, 0.843, 12.761], [2.98, 2.038, 11.963], [8.454, 9.241, 11.337], [3.676, 5.801, 10.491], [3.748, 5.316, 13.061], [2.033, 8.144, 13.976], [6.573, 4.87, 8.708], [2.074, 9.091, 7.793], [1.313, 1.645, 17.328], [5.697, 0.981, 11.119], [1.586, 1.75, 12.761], [4.163, 1.857, 13.033], [2.708, 0.853, 17.122], [6.244, 4.941, 7.101], [4.938, 7.596, 7.143], [1.471, 7.997, 8.788], [6.199, 8.6, 7.415], [1.042, 6.544, 6.264], [1.518, 5.007, 5.98], [0.704, 3.779, 6.7], [9.72, 8.969, 20.391], [4.566, 0.019, 20.764], [6.381, 6.575, 22.702], [9.881, 4.052, 22.513], [6.207, 3.86, 20.469], [8.131, 5.46, 22.995], [8.127, 9.339, 24.448], [8.185, 10.37, 20.709], [6.381, 4.051, 22.511], [8.154, 4.968, 20.832], [2.881, 6.574, 22.704], [8.131, 7.75, 20.606], [4.63, 5.461, 22.994], [1.129, 0.212, 22.98], [8.134, 6.9, 24.515], [8.273, 0.122, 16.932], [9.88, 1.332, 22.694], [1.394, 2.978, 20.173], [6.4, 7.411, 18.816], [10.014, 10.307, 18.758], [4.706, 5.237, 20.918], [4.628, 9.34, 24.452], [4.631, 6.899, 24.518], [9.499, 2.318, 19.424], [6.378, 9.303, 22.499], [4.629, 4.086, 24.464], [9.881, 6.577, 22.693], [4.628, 1.644, 24.509], [9.881, 9.306, 22.497], [6.381, 8.05, 24.085], [4.521, 6.884, 18.301], [4.325, 2.963, 19.828], [2.881, 9.301, 22.498], [8.1, 6.277, 18.918], [7.981, 0.984, 18.801], [0.792, 7.934, 16.623], [6.618, 2.148, 17.674], [1.13, 5.46, 22.993], [9.881, 8.048, 24.08], [1.131, 4.086, 24.465], [1.13, 1.644, 24.511], [2.951, 5.575, 18.81], [2.881, 8.049, 24.086], [2.88, 1.327, 22.693], [9.94, 5.258, 18.851], [4.996, 1.277, 18.947], [9.881, 2.793, 24.093], [6.38, 2.793, 24.091], [9.389, 7.906, 18.412], [0.843, 1.325, 19.26], [8.129, 4.086, 24.467], [6.69, 1.996, 20.124], [2.879, 4.05, 22.51], [5.142, 5.364, 17.038], [1.124, 5.342, 20.902], [4.629, 0.211, 22.979], [1.126, 6.899, 24.515], [6.38, 1.327, 22.697], [6.79, 4.056, 16.814], [2.926, 4.353, 20.371], [8.13, 1.644, 24.513], [2.867, 9.237, 20.238], [1.159, 0.087, 20.853], [6.314, 10.177, 18.838], [1.095, 8.111, 20.233], [1.129, 9.339, 24.451], [10.043, 4.068, 20.4], [8.13, 0.214, 22.98], [6.501, 4.888, 14.894], [8.083, 5.751, 16.918], [6.323, 8.872, 20.352], [2.88, 2.793, 24.089], [9.786, 9.286, 16.937], [2.73, 8.31, 16.024], [8.362, 3.216, 15.709], [8.373, 1.219, 14.878], [0.687, 9.969, 13.384], [2.816, 0.274, 18.761], [4.099, 1.626, 17.14], [3.095, 6.271, 15.542], [2.524, 10.276, 15.929], [6.822, 4.634, 18.788], [0.591, 5.141, 14.574], [2.053, 6.112, 13.869], [1.066, 6.736, 18.56], [9.993, 10.016, 15.105], [6.636, 1.162, 13.713], [4.447, 7.97, 20.248], [9.709, 1.41, 13.041], [4.775, 9.852, 12.966], [2.892, 8.171, 18.196], [8.954, 5.182, 14.933], [5.144, 6.277, 15.168], [4.732, 7.924, 16.43]]}, "structure_after_r2SCAN": {"cell_angstrom": [10.5, 10.5, 30.0], "elements": "O O Si O Si O O O O O Si Si O O O O O O O Si O O Si O O O O O Si O O O O Si O Si O Si O O Si O O O Si O O O Si O Si Si Si Si Si O O O O O O O O O Si Si Si Si O Si O Si Hf O O O Hf Hf O O O O O O Hf Hf O O O O O O O O O O O O O O O Hf Hf O O Hf Hf O O Hf Hf O O O Hf O O Hf Hf Hf O Hf O O O O O Hf O O Hf Hf O Hf O O O O Hf Hf O O Hf Hf Sn Sn O Dy Dy O O O O O O Sn Dy O O O O O O Dy Sn O", "tags": "0001001101111000001110110011010100000101011001001011111111001111100000001122122121212221211112212222221121111222212211221121211222112111121211121111111111111111111111", "positions_angstrom": [[3.497, 2.172, 6.58], [4.709, 10.22, 8.907], [0.591, 2.062, 8.942], [7.449, 2.556, 9.741], [2.102, 1.363, 6.59], [1.678, 7.81, 5.482], [0.607, 2.058, 10.548], [3.052, 3.621, 11.383], [9.574, 1.588, 8.598], [8.6, 0.246, 10.686], [6.894, 4.037, 10.07], [9.371, 5.234, 11.656], [5.63, 4.078, 11.109], [1.025, 2.388, 5.925], [9.637, 4.157, 6.673], [4.038, 8.484, 6.134], [7.383, 0.137, 8.549], [5.687, 0.768, 6.74], [4.987, 8.256, 10.969], [4.23, 4.717, 11.594], [10.21, 6.099, 10.565], [10.448, 8.305, 9.215], [4.653, 1.005, 9.904], [8.077, 4.761, 10.837], [1.365, 6.654, 7.863], [8.922, 6.267, 8.294], [8.229, 7.989, 10.256], [2.389, 7.999, 10.136], [2.509, 8.99, 6.24], [9.924, 9.013, 12.074], [2.26, 10.498, 5.715], [3.234, 1.106, 10.703], [4.19, 7.248, 8.511], [8.236, 1.189, 9.417], [9.948, 6.637, 5.947], [6.011, 10.142, 7.881], [7.526, 5.428, 6.253], [3.921, 7.431, 10.09], [5.747, 3.474, 6.655], [5.575, 7.36, 13.394], [4.978, 2.168, 7.195], [8.985, 6.095, 12.914], [10.197, 3.882, 12.189], [4.911, 2.234, 8.838], [9.001, 5.64, 6.802], [7.219, 9.122, 12.262], [5.216, 6.1, 6.615], [1.629, 1.094, 8.139], [0.215, 2.353, 12.097], [0.963, 3.523, 8.302], [5.694, 8.604, 12.416], [9.408, 7.122, 9.569], [5.538, 0.894, 12.758], [3.088, 2.129, 11.972], [8.533, 9.228, 11.308], [3.813, 5.947, 10.679], [4.047, 5.196, 13.162], [2.389, 8.224, 13.83], [6.573, 4.87, 8.708], [2.074, 9.091, 7.793], [1.898, 1.782, 17.125], [5.748, 0.966, 11.102], [1.691, 1.857, 12.759], [4.282, 1.922, 13.023], [3.288, 0.99, 16.913], [6.244, 4.941, 7.101], [4.938, 7.596, 7.143], [1.471, 7.997, 8.788], [6.199, 8.6, 7.415], [1.042, 6.544, 6.264], [1.518, 5.007, 5.98], [0.704, 3.779, 6.7], [10.293, 9.025, 20.198], [5.118, 0.103, 20.566], [6.971, 6.656, 22.492], [10.471, 4.133, 22.302], [6.772, 3.92, 20.274], [8.721, 5.54, 22.784], [8.717, 9.42, 24.238], [8.784, 10.45, 20.524], [6.971, 4.131, 22.3], [8.731, 5.03, 20.61], [3.471, 6.655, 22.493], [8.709, 7.815, 20.425], [5.22, 5.541, 22.784], [1.719, 0.293, 22.77], [8.724, 6.981, 24.304], [8.77, 0.15, 16.811], [10.47, 1.412, 22.484], [1.973, 3.059, 19.934], [6.968, 7.456, 18.625], [10.588, 10.367, 18.56], [5.288, 5.318, 20.707], [5.218, 9.42, 24.242], [5.221, 6.98, 24.307], [10.074, 2.391, 19.227], [6.968, 9.384, 22.288], [5.219, 4.167, 24.253], [10.471, 6.658, 22.482], [5.219, 1.725, 24.298], [10.471, 9.387, 22.286], [6.972, 8.13, 23.874], [5.08, 6.954, 18.125], [4.9, 3.04, 19.629], [3.471, 9.381, 22.288], [8.658, 6.304, 18.704], [8.549, 1.054, 18.654], [1.368, 8.103, 16.508], [7.161, 2.174, 17.508], [1.72, 5.541, 22.783], [10.471, 8.128, 23.869], [1.721, 4.167, 24.255], [1.72, 1.724, 24.301], [3.511, 5.674, 18.638], [3.471, 8.13, 23.875], [3.47, 1.408, 22.482], [10.516, 5.327, 18.641], [5.557, 1.343, 18.755], [10.471, 2.874, 23.882], [6.97, 2.873, 23.88], [9.935, 7.946, 18.223], [1.411, 1.401, 19.036], [8.719, 4.166, 24.256], [7.243, 2.053, 19.944], [3.469, 4.131, 22.299], [5.596, 5.382, 16.878], [1.702, 5.419, 20.689], [5.219, 0.292, 22.768], [1.716, 6.98, 24.304], [6.97, 1.408, 22.486], [7.241, 4.076, 16.636], [3.506, 4.427, 20.168], [8.72, 1.725, 24.302], [3.445, 9.328, 20.027], [1.759, 0.18, 20.638], [6.877, 10.23, 18.678], [1.664, 8.191, 20.037], [1.719, 9.419, 24.24], [10.631, 4.14, 20.187], [8.72, 0.294, 22.769], [6.878, 4.867, 14.722], [8.587, 5.742, 16.71], [6.897, 8.912, 20.162], [3.47, 2.874, 23.878], [10.286, 9.332, 16.764], [3.281, 8.443, 15.864], [8.744, 3.183, 15.495], [8.576, 1.166, 14.773], [0.91, 9.937, 13.145], [3.393, 0.377, 18.538], [4.68, 1.757, 16.936], [3.447, 6.378, 15.501], [3.114, 10.392, 15.745], [7.344, 4.695, 18.592], [0.979, 5.162, 14.388], [2.417, 6.216, 13.82], [1.638, 6.814, 18.37], [10.314, 9.96, 14.906], [6.778, 1.239, 13.661], [5.021, 8.047, 20.071], [9.842, 1.33, 12.948], [4.908, 9.9, 13.025], [3.485, 8.279, 18.03], [9.367, 5.127, 14.735], [5.485, 6.214, 14.991], [5.268, 7.938, 16.21]]}, "notes_on_the_results": {"known_limit": "Where our DFT code holds a lanthanide's 4f shell in the core, it uses pslibrary's PAW files with an added f projector. That projector was set by agreement with VASP, so a repeat in VASP isn't wholly independent. "}, "run_times": ["melt and quench of 2 cells with the learned potential PET-MAD, 64 runs (166 atoms): 2,540 to 7,335 s each on 4 vCPUs (AMD EPYC, Intel Xeon).", "r²SCAN relaxation in our DFT code, 127 runs (166 atoms): 110 to 2,167 s each on 16 vCPUs (AMD EPYC, Intel Xeon).", "HSE06 single point in our DFT code, 3 runs (166 atoms): 571 to 743 s each on 16 vCPUs (AMD EPYC)."]}